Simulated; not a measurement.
{"formula": "Cs2U2O7", "space_group": "C2/m", "property": "band gap", "method": {"name": "HSE06, without phonons or spin–orbit coupling, but for the values that name the coupling", "program": "dft"}, "notes": ["The change that spin–orbit coupling makes to the gap is from HSE06 made self-consistent with it."], "values": {"band_gap_eV": 3.52, "gap_type": "direct", "valence_top_at": "Γ", "conduction_bottom_at": "Γ", "least_direct_gap_eV": 3.52, "band_gap_with_spin_orbit_eV": 2.96, "least_direct_gap_with_spin_orbit_eV": 2.96}, "structure": {"cell": {"a": 14.574, "b": 4.338, "c": 7.552, "beta": 113.6}, "sites": [["Cs", "4i", 0.3977, 0, 0.5846], ["U", "4i", 0.1473, 0, 0.9917], ["O", "2a", 0, 0, 0], ["O", "4i", 0.089, 0, 0.7241], ["O", "4i", 0.1997, 0, 0.2591], ["O", "4i", 0.3094, 0, 0.0044]], "relaxed_in": "r²SCAN", "starting_structure": "a calculated one from the Materials Project"}, "ground_state": {"method": "r²SCAN", "program": "dft", "energy_above_hull_meV_per_atom": 7, "band_gap_eV": 1.93, "band_gap_with_spin_orbit_eV": 1.4, "magnetic_order": "none"}, "notes_on_the_results": {"notes": ["A uranyl group also absorbs light from about 2.5 eV (Skrodzki et al., 2018, Sci. Rep. 8, 11629), by an excitation within the group, which a band gap leaves out.", "The remaining notes are on the crystal's structure and ground state.", "The crystal lies 7 meV per atom above another structure of this formula, one built by analogy with a form of Ba₂U₂O₇, in space group Imma."]}, "run_times": {"this_property": ["HSE06 single point with band energies, 2 runs (11 atoms): 26 s (16 k-points, bands at 1 k-point) and 63 s (48 k-points, bands at 4 k-points) on 16 vCPUs (AMD EPYC).", "HSE06+SOC single point with band energies (11 atoms, 16 k-points, bands at 1 k-point): 1.9 min on 16 vCPUs (AMD EPYC).", "Together these used 55 vCPU-minutes."]}}